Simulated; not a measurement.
{"formula": "Ca2Pd5Sb2", "space_group": "P4/mmm", "property": "Mössbauer parameters", "of": {"nucleus": "121Sb"}, "method": {"name": "r²SCAN", "program": "dft", "known_error": "In our tests its isomer shifts missed 16 measured ones by 0.5 mm/s on average, and its quadrupole couplings missed 83 measured ones of various elements, three of them Sb's, by 10% in the median."}, "notes": ["The parameters are for atoms at rest. Velocities are for the γ ray of 37.13 keV. The coupling is eQVzz, for the ground level's tabulated quadrupole moment Q of −543 mb (Stone, IAEA, INDC(NDS)-0833, 2021).", "The isomer shift is against InSb, from the density at the nucleus by a straight line that is fitted to the measured shifts of 16 sites. In our tests that line put InSb itself at +0.47 mm/s, and not at zero. How well it ranks similar crystals hasn't been tested.", "Spin–orbit coupling is left out, which can move the gradients at and beside Sb. In our tests it moved some heavy elements' by next to nothing, and Bi's in Bi₂Se₃ by over half."], "structure": {"cell": {"a": 4.608, "c": 8.69}, "sites": [["Ca", "1a", 0, 0, 0], ["Ca", "1b", 0, 0, 0.5], ["Pd", "1c", 0.5, 0.5, 0], ["Pd", "4i", 0, 0.5, 0.2016], ["Sb", "2h", 0.5, 0.5, 0.3347]], "relaxed_in": "r²SCAN", "starting_structure": "a calculated one from the Alexandria database"}, "values": {"sites": {"Sb": {"isomer_shift_mm_per_s": 1.6, "quadrupole_coupling_mm_per_s": -8.56, "Vzz_1e21_V_per_m2": 19.5, "asymmetry": 0, "Vzz_axis": "along c (towards a neighbouring Sb)"}}}, "ground_state": {"method": "r²SCAN", "program": "dft", "energy_above_hull_meV_per_atom": 98, "magnetic_order": "none"}, "notes_on_the_results": {"notes": ["By Löwdin's projections, Sb's valence shell holds 1.53 s and 3.59 p electrons, of which the p orbital along the axis of Vzz holds 1.04 electrons, and the two across it 1.27 each on average. These counts move charge from anions to cations, so they compare only between sites with like neighbours, and to about 0.03 electron. In our tests such counts followed large changes of a gradient, but not always those of about 10%. In a few test crystals an s electron was worth about −19 mm/s of shift, and a p electron +1."]}, "run_times": {"this_property": ["r²SCAN single point with electric field gradients (9 atoms, 2,250 k-points): 11 s on 16 vCPUs (AMD EPYC).", "r²SCAN single point with electric field gradients (9 atoms, 980 k-points): 28 s on 4 vCPUs (Intel Xeon).", "r²SCAN single point (9 atoms, 486 k-points): 32 s on 4 vCPUs (Intel Xeon).", "Together these used 6.9 vCPU-minutes."]}}